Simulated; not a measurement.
{"formula": "Ag2CuPS4", "space_group": "I-4", "property": "spin–orbit splittings at the band edges", "method": {"name": "r²SCAN with spin–orbit coupling", "program": "dft", "known_error": "In our tests on 11 semiconductors with no atom heavier than tellurium, r²SCAN's split-off energies were typically 5% under the measured ones (in Carrier and Wei, arXiv:cond-mat/0403409), while its gaps are usually too narrow, and its spin splittings have had only one test against measurement (Sakano et al., arXiv:1205.3005)."}, "notes": ["The bands, and so the gap, were made self-consistent with spin–orbit coupling, with no atom moved.", "Coordinates of k are in the reciprocal axes of the conventional cell.", "The remaining notes are on the crystal's structure and ground state.", "r²SCAN puts Cu's and Ag's filled d levels too high, so such a compound's gap is typically 0.6 to 1.1 eV too narrow, and can close."], "structure": {"cell": {"a": 5.645, "c": 10.004}, "sites": [["Ag", "2a", 0, 0, 0], ["Ag", "2c", 0, 0.5, 0.25], ["Cu", "2b", 0, 0, 0.5], ["P", "2d", 0, 0.5, 0.75], ["S", "8g", 0.1926, 0.2699, 0.6308]], "relaxed_in": "r²SCAN", "starting_structure": "a calculated one from the Alexandria database"}, "values": {"r²SCAN_gap_without_the_coupling_eV": 1.51, "r²SCAN_gap_with_the_coupling_eV": 1.48, "valence_top_at": "near k = (0.6, 0.01, 0.01)", "conduction_bottom_at": "Γ", "valence_spin_splitting_meV": 42, "conduction_spin_splitting_meV": 0, "conduction_spin_splitting_coefficient_α_eV_Å": "under 0.05"}, "ground_state": {"method": "r²SCAN", "program": "dft", "energy_above_hull_meV_per_atom": 6, "magnetic_order": "none"}, "notes_on_the_results": {"notes": ["Without the coupling, neither edge is a threefold level that lies clear of the other bands, so no split-off energy is given.", "Spins at the valence edge: the band's two branches lie 42 meV apart. The edge is a valley away from the k-points at which time reversal makes them meet, so it has no Rashba coefficient. Of such points the band comes nearest to the edge at the zone-boundary point k = (0.5, 0.5, 0), 64 meV lower, near which its branches part by 2αk, with α of 0.39 eV Å roughly along [1 −1 0] and next to nothing across it.", "Spins at the conduction edge: the band's two branches lie within 1 meV of each other. Near Γ they have no splitting that is linear in k, or one with a coefficient under 0.05 eV Å."]}, "run_times": {"this_property": ["r²SCAN+SOC single point with band energies (8 atoms, 4×4×4 k-mesh, with a search for the band edges): 53 s on 16 vCPUs (AMD EPYC)."]}}